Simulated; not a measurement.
{"formula": "Rb2KCoH6", "space_group": "Fm-3m", "property": "relaxed structure and formation energy", "method": {"name": "r²SCAN", "program": "dft", "known_error": "On compounds other than oxides and halides in our tests, it missed measured formation enthalpies by 0.06 eV per atom and volumes by 1.6% on average. Its competing phases and elements may have used any of our builds. Put on one zero, their energies agreed within 0.13 meV per atom in nine of ten, but about one magnetic run in fifty ended in another state."}, "notes": ["A learned potential took the relaxation's first steps, and DFT finished it. No distortion of lower symmetry was looked for, except any that an order of spins or orbitals brings, so the crystal may be unstable against one.", "The hull is built from a list of measured and predicted phases of these elements, in the same method. Most of those were relaxed by a learned potential and then loosely by DFT, which in a few left the potential's cell as it was.", "In our tests the cohesive energies of 22 transition metals missed by 0.4 eV per atom on average, and a compound carries its elements' errors in proportion.", "The formation energy leaves out zero-point energy, which matters with so much hydrogen.", "Our list of phases has no other structure of this formula, so none was compared.", "The gap in r²SCAN is typically 20 to 30% too narrow, by our tests."], "structure": {"cell": {"a": 8.359}, "sites": [["Rb", "8c", 0.25, 0.25, 0.25], ["K", "4a", 0, 0, 0], ["Co", "4b", 0.5, 0.5, 0.5], ["H", "24e", 0.313, 0, 0]], "relaxed_in": "r²SCAN", "before_relaxation": {"source": "a calculated one from the Alexandria database", "space_group": "Fm-3m", "cell": {"a": 8.388}, "sites": [["Rb", "8c", 0.25, 0.25, 0.25], ["K", "4a", 0, 0, 0], ["Co", "4b", 0.5, 0.5, 0.5], ["H", "24e", 0.3126, 0, 0]]}}, "values": {"formation_energy_eV_per_atom": -0.286, "energy_above_hull_meV_per_atom": 0, "cohesive_energy_eV_per_atom": 2.39, "band_gap_eV": 2.44, "gap_is_direct": true, "least_direct_gap_eV": 2.44, "density_g_per_cm3": 3.13, "volume_Å3_per_atom": 14.6, "magnetic_order": "none", "dimensions_of_bonding": 3, "is_polar": false, "nearest_neighbours_Å": {"Co–H": 1.56, "K–H": 2.62, "Rb–H": 3.0}, "neighbours": {"Rb": "12 H at 3.00 Å", "K": "6 H at 2.62 Å [KH₆ octahedron]", "Co": "6 H at 1.56 Å [CoH₆ octahedron]", "H": "1 Co at 1.56 Å, 1 K at 2.62 Å and 4 Rb at 3.00 Å"}, "shortest_distances_of_other_pairs_Å": {"Rb–K": 3.62, "Rb–Co": 3.62}, "lowest_mixture_of_other_formulas": [{"formula": "Rb3CoH6", "space_group": "Fm-3m", "share_of_atoms": 0.667, "formation_energy_eV_per_atom": -0.272, "structure_is_from": "Alexandria"}, {"formula": "K3CoH6", "space_group": "Pnma", "share_of_atoms": 0.333, "formation_energy_eV_per_atom": -0.303, "structure_is_by_analogy": true}], "energy_above_that_mixture_meV_per_atom": -4}, "notes_on_the_results": {"notes": ["The formation energy is relative to bcc Rb, bcc K, ferromagnetic fcc Co (lower in r²SCAN than its usual form) and H₂ molecules.", "No moments survive from a start with parallel spins.", "The band gap is direct, at X. The valence bands are as high at Γ, to within 0.01 eV."]}, "run_times": {"relaxation_and_ground_state": ["The learned potential PET-OMat, first guess at the structure, which DFT may not use (10 atoms): 9 s on 4 vCPUs (AMD EPYC).", "r²SCAN single point, 2 runs (10 atoms): 4 s (7×7×7 k-mesh) and 5 s (4×4×4 k-mesh, spin-polarised) on 4 vCPUs (AMD EPYC).", "r²SCAN relaxation (10 atoms, 4×4×4 k-mesh, 4 steps): 5 s on 4 vCPUs (AMD EPYC).", "r²SCAN single point with band energies, 2 runs (10 atoms, 4×4×4 k-mesh): 4 s (bands at 16 k-points) and 5 s (bands at 33 k-points) on 4 vCPUs (AMD EPYC).", "Together these used 2.1 vCPU-minutes."]}}